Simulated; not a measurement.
{"formula": "YAu2", "space_group": "I4/mmm", "property": "relaxed structure and ground state", "method": {"name": "BEEF-vdW", "program": "VASP 6.6.1", "in_general": "The crystal is relaxed with density functional theory in VASP, a plane-wave PAW code, using BEEF-vdW, a nonlocal van der Waals functional that was trained on molecules, solids and surfaces, with spin. DFT starts from a learned potential's guess (PET-MAD or PET-OMat) where that lies near the starting structure, and from the starting structure too where the guess goes far. A few collinear magnetic orders are tried wherever a moment survives, and the relaxation keeps the starting symmetry unless such an order lowers it. All this is at 0 K, for perfectly ordered crystals, without zero-point energy, spin–orbit coupling or a Hubbard U. VASP gives the energies, forces and stresses, and our own optimiser moves the atoms and the cell, with the stress corrected for the finite cutoff."}, "structure": {"cell": {"a": 3.778, "c": 9.178}, "sites": [["Y", "2a", 0, 0, 0], ["Au", "4e", 0, 0, 0.336]], "relaxed_in": "BEEF-vdW", "starting_structure": "a calculated one from the Materials Project", "before_relaxation": {"space_group": "I4/mmm", "cell": {"a": 3.723, "c": 9.031}, "sites": [["Y", "2a", 0, 0, 0], ["Au", "4e", 0, 0, 0.3349]]}}, "values": {"volume_Å3_per_atom": 21.83, "density_g_per_cm3": 12.24, "formation_energy_eV_per_atom": -0.855, "band_gap_eV": 0.0, "magnetic_order": "none"}, "notes_on_the_results": {"notes": ["Relaxed YAu₂: space group I4/mmm, 3 atoms in the primitive cell, 21.83 Å³ per atom, 12.24 g/cm³", "Neighbours: Y has 10 Au (8 at 3.07 and 2 at 3.08 Å). Au has 5 Au (1 at 3.01 and 4 at 3.10 Å) and 5 Y (4 at 3.07 and 1 at 3.08 Å). The shortest Y–Y distance is 3.78 Å.", "Formation energy: −0.855 eV per atom, from hcp Y (space group P6_3/mmc) and fcc Au (space group Fm-3m).", "Magnetism: no moments. No lower state came from starting with parallel spins.", "Band gap (BEEF-vdW): none, so it is a metal. The density of states at the Fermi level, averaged over about 0.1 eV, is 0.40 per eV per atom."]}, "run_times": {"this_calculation": ["VASP, BEEF-vdW single point, 3 runs (3 atoms, light settings): from 21 s (75 k-points, spin-polarised) to 39 s (400 k-points, spin-polarised) on 16 vCPUs, summing to 85 s.", "The learned potential PET-OMat, finite-difference Hessian to precondition DFT's relaxation, 2 runs (3 atoms): 9 to 11 s each on 4 vCPUs (AMD EPYC).", "VASP, BEEF-vdW relaxation, 2 runs (3 atoms): 1.8 min (288 k-points, 4 steps) and 3.4 min (1,600 k-points, 3 steps) on 16 vCPUs (AMD EPYC).", "VASP, BEEF-vdW single point with band energies (3 atoms, 864 k-points, bands at 153 k-points): 67 s on 16 vCPUs (AMD EPYC).", "Together these used 2.1 vCPU-hours."]}}